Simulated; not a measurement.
{"formula": "In2Mo3O12", "space_group": "Pbcn", "property": "band gap under pressure", "method": {"name": "r²SCAN, from cells of slightly less and more volume with the shape and atoms relaxed, at 0 K", "program": "dft", "known_error": "In our tests of r²SCAN on nine mostly stiff crystals without moments, the gap's dE/d ln V was on average 1.0 eV from the measured one and its dE/dP 7 meV per GPa, though a soft crystal's error per GPa can be many times that."}, "notes": ["The remaining notes are on the crystal's structure and ground state.", "In a wide-gap oxide of Ti, V, Nb, Ta, Mo or W, the gap in r²SCAN is typically 0 to 15% below the measured edge of absorption, by our tests."], "caution": "Some of these results are doubtful; see the notes after them.", "values": {"gap_slope_with_pressure_meV_per_GPa": null, "gap_slope_with_log_volume_eV": null, "least_direct_gap_slope_with_log_volume_eV": null, "hydrostatic_bulk_modulus_GPa": 27.1}, "structure": {"cell": {"a": 13.344, "b": 9.674, "c": 9.767}, "sites": [["In", "8d", 0.1193, 0.2492, 0.0373], ["Mo", "4c", 0, 0.9751, 0.25], ["Mo", "8d", 0.1456, 0.3998, 0.3789], ["O", "8d", 0.028, 0.3271, 0.4162], ["O", "8d", 0.0564, 0.1285, 0.8763], ["O", "8d", 0.0926, 0.0811, 0.1754], ["O", "8d", 0.141, 0.4198, 0.9033], ["O", "8d", 0.1755, 0.3666, 0.206], ["O", "8d", 0.2363, 0.3264, 0.4879]], "relaxed_in": "r²SCAN", "starting_structure": "a calculated one from the Materials Cloud three-dimensional crystals database, as copied in the data set Massive Atomic Diversity"}, "ground_state": {"method": "r²SCAN", "program": "dft", "energy_above_hull_meV_per_atom": 0, "band_gap_eV": 4.44, "magnetic_order": "none"}, "notes_on_the_results": {"notes": ["With 2% less and more volume (steps of 0.02 in ln V), and the shape and atoms relaxed, the pressure changes by +0.51 and −0.58 GPa, which is a bulk modulus of 27.1 GPa. Each 1% of volume changes a by 0.59%, b by 0.15% and c by 0.26%.", "The r²SCAN gap changes by −9 meV when squeezed and by −15 meV when stretched. Those make no single slope. The squeezed side alone gives a dE/d ln V of 0.46 eV and the stretched side −0.75, and neither counts as a result.", "The least direct gap changes by −28 meV when squeezed and by +1 meV when stretched. Those make no single slope. The squeezed side alone gives a dE/d ln V of 1.41 eV and the stretched side 0.04, and neither counts as a result.", "Its elastic constants didn't settle whether the structure is mechanically stable, and these results are for it with its symmetry kept."]}, "run_times": {"this_property": ["r²SCAN relaxation in a fixed cell, 6 runs (68 atoms, 36 k-points): from 61 s (4 steps) to 99 s (6 steps) on 16 vCPUs (AMD EPYC), summing to 8.4 min.", "r²SCAN single point with band energies, 3 runs (68 atoms, 8 k-points, bands at 66 k-points): 76 s to 2.0 min each on 16 vCPUs (AMD EPYC), summing to 4.6 min.", "Together these used 3.5 vCPU-hours."]}}